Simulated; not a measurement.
{"formula": "Ge0.25Sn0.75S", "space_group": "Pnma", "property": "random alloy", "of": {"alloy": "Ge1-xSnxS", "x": 0.75}, "method": {"name": "r²SCAN+rVV10 on a special quasirandom cell of 112 atoms, at 0 K and without the entropy of mixing; the gap is HSE06's without spin–orbit coupling, self-consistent on one k-point, plus what a dense mesh adds in the end members, and with degenerate band edges averaged", "program": "The DFT code, and icet 4.0 for the arrangement", "known_error": "In our tests on 150 semiconductors to which it gave 1 to 4 eV, HSE06 missed the measured gap by 0.3 eV on average, and was up to about 1 eV too narrow in ionic ones; in 15 alloys, mostly of tetrahedral semiconductors, its bowing was 0.2 eV off on average."}, "notes": ["A point with no name holds a band edge of an end member, and in the alloy may lie on a valley's slope.", "The gap with spin–orbit coupling is HSE06's, less the 0.02 eV that the coupling takes from the end members' gaps in r²SCAN+rVV10, in proportion.", "The distances are means over each shared site's 3 nearest atoms.", "The formation energy is relative to grey Sn, diamond Ge and orthorhombic S₈.", "Coordinates of k are in the reciprocal axes of the conventional cell."], "structure": {"cell": {"a": 11.054, "b": 3.865, "c": 4.451}, "sites": [[{"Ge": 0.25, "Sn": 0.75}, "4c", 0.1202, 0.25, 0.1324], ["S", "4c", 0.3492, 0.25, 1.0114]], "relaxed_in": "r²SCAN+rVV10", "starting_structure": "one between the relaxed GeS and SnS, both begun in the structure of GeS, which is a measured one from the Crystallography Open Database"}, "values": {"band_gap_eV": 1.32, "band_gap_with_spin_orbit_eV": 1.3, "gap_type": "indirect", "valence_top_at": "near k = (0, 0, 0.46)", "conduction_bottom_at": "near k = (0, 0.32, 0)", "least_direct_gap_eV": 1.67, "gaps_to_the_conduction_edge_at_other_points_eV": {"Γ": 1.56, "near k = (0, 0.38, 0.22)": 1.6, "near k = (0, 0.48, 0.09)": 1.66}, "bowing_at_this_x_eV": 0.22, "end_members_gaps_in_this_structure_eV": {"GeS": 1.7, "SnS": 1.18}, "mixing_energy_meV_per_atom": 5.1, "interaction_parameter_eV_per_shared_site": 0.054, "formation_energy_eV_per_atom": -0.456, "density_g_per_cm3": 4.86, "volume_Å3_per_atom": 23.77, "volume_above_vegards_law_percent": 0.4, "mean_nearest_neighbour_distances_Å": {"Ge–S": 2.44, "Sn–S": 2.64}}, "measured": ["Measured on Ge0.25Sn0.75S (Pnma): band gap 1.27 eV (nanostructure, diffuse reflectance).", "Measured on Ge0.25Sn0.75S (Pnma): smallest direct gap 1.31 eV (nanostructure, diffuse reflectance)."], "ground_state": {"method": "r²SCAN+rVV10", "program": "dft", "energy_above_hull_meV_per_atom": 12}, "notes_on_the_results": {"notes": ["The bowing is of the gap from near k = (0, 0, 0.46) to near k = (0, 0.32, 0), which is 1.91 eV in GeS and 1.18 in SnS.", "Among measured and predicted phases the hull is of SnS (Pnma), SnGeS3 (P2_1/c) and Ge, and lies 7 meV per atom below the end members in this structure, from which the mixing energy is taken.", "The structure is the supercell's average, in GeS's symmetry, and the atoms lie up to 0.21 Å from its sites. A learned potential took the relaxation's first steps, and DFT finished it.", "Another structure of this formula, one from OQMD in space group Pm, lies 3 meV per atom above the crystal, which counts as a tie, and has nearly the same volume."]}, "run_times": {"this_property": ["r²SCAN+rVV10 single point, 4 runs (8 atoms): from 9 s (60 k-points, spin-polarised) to 15 s (50 k-points, spin-polarised) on 4 vCPUs, summing to 45 s.", "r²SCAN+rVV10 relaxation, 3 runs (8 atoms): from 16 s (60 k-points, 9 steps) to 24 s (240 k-points, 7 steps) on 4 vCPUs, summing to 57 s.", "r²SCAN+rVV10 relaxation, 2 runs: 13 s (8 atoms, 210 k-points, 9 steps) and 3.5 min (112 atoms, 2×2×2 k-mesh, 6 steps) on 16 vCPUs (AMD EPYC).", "r²SCAN+rVV10 single point with band energies, 8 runs (8 atoms): from 5 s (60 k-points, bands at 14 k-points) to 14 s (50 k-points, bands at 91 k-points) on 4 vCPUs, summing to 68 s.", "r²SCAN+rVV10 single point with band energies (112 atoms, 1 k-point, bands at 8 k-points): 58 s on 16 vCPUs (AMD EPYC).", "The learned potential PET-MAD, first guess at the structure, which DFT may not use (8 atoms): 10 s on 4 vCPUs (Intel Xeon).", "The learned potential PET-MAD, relaxations of the shaken end members, with the choice of their supercell (112 atoms): 66 s on 4 vCPUs (AMD EPYC).", "HSE06 single point with band energies, 4 runs (8 atoms, bands at 6 k-points): from 26 s (72 k-points) to 32 s (14 k-points) on 16 vCPUs (AMD EPYC), summing to 1.9 min.", "icet and the learned potential PET-MAD, search for a special quasirandom structure, and its relaxation to start DFT from (112 atoms): 2.0 min on 4 vCPUs (AMD EPYC).", "r²SCAN+rVV10+SOC single point with band energies, 2 runs (8 atoms, 14 k-points, bands at 6 k-points): 12 to 13 s each on 4 vCPUs (AMD EPYC).", "HSE06 single point with unfolded bands (112 atoms, 1 k-point, bands at 6 k-points): 50 min on 32 vCPUs (AMD EPYC).", "Together these used 29 vCPU-hours.", "Its runs, timed or not, include those on its pure end members."]}}